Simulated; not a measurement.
{"kind": "a ferroelectric domain wall in a random alloy", "material": "Al₀.₇₉₆Sc₀.₂₀₄N", "phase": "wurtzite (P6₃mc), whose non-polar parent has flat hexagonal layers. That phase is assumed, and needn't be the stable one, nor switch in practice", "condition": "on its own relaxed lattice", "wall": "180° wall on (10-10), the zigzag inversion boundary IDB*", "method": "Plane-wave PAW DFT at 0 K, with no applied field and no zero-point energy, in the DFT code, whose builds are named with the runs below. The main method is r²SCAN+rVV10, on whose forces the structures were relaxed. The periodic cell has 216 sites and two walls, and is 25 Å long. It holds one random arrangement (number 1), with the guests spread evenly over the planes, and its lattice is the single domain's, relaxed in the host's shape. The wall's energy is the mean of four walls, from two cells in which the domains have changed places, so that the alloy's local preference for either domain cancels. One wall was then put at four places, 2.8 Å apart, which climbing elastic bands join, with the wall held flat, so that all the rows of atoms in one plane reverse together. A wall that moves row by row meets lower barriers. The learned potential PET-MAD proposed starts and steps. It relaxed 6 shaken copies of each single domain, 11 of each place of the wall and several starting paths for each band, and DFT tried the lowest. A copy of a single domain in which a row had reversed wasn't counted, though in a rich alloy one can be lower. The values in r²SCAN, PBEsol, LDA and HSE06 are single points on the main method's structures, stretched as each one's lattice of the pure host is, which tend to agree better than separate relaxations would. In a rich alloy the pure host's stretch leaves the other methods under stress. The DFT code's energies are on a shifted 2×2×1 k-mesh, at a cutoff of 540 eV (510 in HSE06). Its search for lower electronic states was on for each of those points, which were closed shells, without spin.", "numerical_checks": "One arrangement in a small cell is only a sample. Along one series of AlScN the wall's energy strayed from a smooth trend by up to about 20%. Barriers hold only for the cell that is named, since in AlN eight lone defects' effects on one changed by 100% of their mean size, on average, in a cell of twice the area.", "series": ["The 180° wall on (10-10), the zigzag inversion boundary IDB*, in AlN alloyed with Sc, in arrangement 1, changing the share of its Al that is replaced", "The 180° wall on (10-10), the zigzag inversion boundary IDB*, in AlN with about 21% of its Al replaced, in arrangement 1, changing the guests"], "lab_check": "No measured barrier or binding energy was found, nor any directly measured wall energy, so those are unchecked. The main method met five of six marks on walls' structure and gap, which were set beforehand. At GaN's (10-10) wall one domain's Ga layers lie 7.5 pm along c from the other's N layers, against a measured 8 ± 1 (7% less), and the wall expands by 4.7 pm, against 0 ± 4, which is the miss (1.7% of the planes' spacing; Labat et al., doi:10.1021/acsnano.5b03857). That plane is lower than (11-20), as is seen. The gap there is unchanged within 0.4%, where luminescence suggests a fall of 0.55% (arXiv:1607.04036). That met its mark only barely, so small changes of a gap shouldn't be trusted. In GaN with 31% Sc, the steps between facing columns are 2% larger for the metals, and 15% smaller for N, than those imaged in a film that its authors modelled at that share (arXiv:2312.08645).", "doubts": ["Some of these results are doubtful; see the notes after them."], "wall_energy_mJ_per_m2": {"r²SCAN+rVV10": 192, "r²SCAN": 183, "PBEsol": 182, "LDA": 192, "HSE06": 181}, "agreement": "The methods agree on the sign of the wall's energy, and span 6% of the largest value.", "frame": "The wall lies in the xy plane, with the domain A above it and B below, and a step moves it upwards, so that B grows. From the non-polar parent, A's cations are shifted against its anions towards +x, and B's towards −x, and at a 90° wall both towards +z as well. A row is a line of atoms along x.", "steps": [{"band": 1, "cations_in_the_rows_that_reverse": {"Al": 10, "Sc": 2}, "barrier_upwards_and_downwards_eV": {"r²SCAN+rVV10": [2.353, 2.577], "r²SCAN": [2.357, 2.579], "PBEsol": [2.141, 2.339], "LDA": [2.207, 2.41], "HSE06": [2.324, 2.55]}}, {"band": 3, "cations_in_the_rows_that_reverse": {"Al": 10, "Sc": 2}, "barrier_upwards_and_downwards_eV": {"r²SCAN+rVV10": [2.707, 2.739], "r²SCAN": [2.71, 2.736], "PBEsol": [2.458, 2.484], "LDA": [2.551, 2.592], "HSE06": [2.656, 2.674]}}], "in_r²SCAN+rVV10": {"lattice_Å": {"a": 3.198, "c": 4.999}, "shift_between_the_domains_as_a_share_of_the_pure_host's": 0.947, "wall's_area_in_the_cell_Å2": 95.9, "pure_host's_wall_energy_mJ_per_m2": 257, "bonds_and_charges": {"about": "An ion's neighbours are the counter-ions within 1.27 times the mean of its three shortest bonds.", "in_a_single_domain": {"Al": {"ions_by_number_of_neighbours": {"4": 86}, "shortest_mean_longest_bond_Å": [1.848, 1.902, 1.994], "least_and_most_Bader_charge": [2.49, 2.5]}, "N": {"least_and_most_Bader_charge": [-2.5, -1.98]}, "Sc": {"ions_by_number_of_neighbours": {"4": 22}, "shortest_mean_longest_bond_Å": [2.005, 2.067, 2.168], "least_and_most_Bader_charge": [1.87, 1.91]}}, "within_2.9_Å_of_the_walls": {"Al": {"ions_by_number_of_neighbours": {"4": 38}, "shortest_mean_longest_bond_Å": [1.836, 1.895, 2.024], "least_and_most_Bader_charge": [2.49, 2.51]}, "N": {"least_and_most_Bader_charge": [-2.51, -2.17]}, "Sc": {"ions_by_number_of_neighbours": {"4": 9, "5": 1}, "shortest_mean_longest_bond_Å": [2.023, 2.088, 2.632], "least_and_most_Bader_charge": [1.87, 1.91]}}}}, "gap_on_the_k-mesh,_which_misses_Γ,_in_a_single_domain_and_with_the_walls_eV": {"r²SCAN+rVV10": [4.33, 4.23], "HSE06": [5.28, 5.17]}, "structure_in_r²SCAN+rVV10": {"about": "The atoms within 2.9 Å of the plane where the domains were joined, in Å.", "cell": [[9.998, 0.0, 0.0], [0.0, 9.595, 0.0], [0.036, 1.538, 24.963]], "atoms": ["Al -0.361 6.308 -1.858", "N 2.740 6.377 -1.712", "Al -0.359 -0.015 -1.907", "N 2.602 -0.047 -1.809", "Al -0.355 3.286 -1.871", "N 2.754 3.226 -1.839", "Al 4.644 6.346 -1.775", "N 7.762 6.199 -1.922", "Sc 4.701 0.011 -1.769", "N 7.735 0.122 -1.918", "Al 4.646 3.221 -1.833", "N 7.750 3.227 -1.886", "Al 2.070 7.953 -0.954", "N 0.051 7.964 -0.925", "Al 2.092 1.631 -1.051", "N 0.192 1.622 -1.196", "Al 2.196 4.775 -0.889", "N 0.265 4.793 -0.889", "Sc 7.380 7.962 -0.921", "N 5.265 7.860 -0.867", "Al 7.227 1.671 -0.989", "N 5.323 1.751 -0.871", "Al 7.092 4.724 -0.997", "N 5.171 4.771 -0.945", "Al 0.298 7.933 1.005", "N 2.200 7.883 0.889", "Sc 0.086 1.632 0.888", "N 2.197 1.719 0.807", "Al 0.387 4.817 1.021", "N 2.317 4.780 1.016", "Al 5.355 7.995 1.007", "N 7.248 8.092 1.119", "Al 5.430 1.622 0.984", "N 7.453 1.600 0.934", "Al 5.271 4.744 0.949", "N 7.170 4.633 0.864", "Sc 2.735 9.624 1.831", "N -0.214 9.466 1.976", "Al 2.844 3.153 1.809", "N -0.309 3.355 1.944", "Al 2.860 6.401 1.822", "N -0.162 6.372 1.902", "Al 7.859 9.625 1.925", "N 4.831 9.628 1.832", "Al 7.821 3.220 1.863", "N 4.761 3.149 1.859", "Sc 7.773 6.293 1.880", "N 4.788 6.387 1.846"]}, "notes_on_the_results": {"doubts": ["Band 2 didn't converge, so no barrier that rests on it is given."]}, "run_times": ["r²SCAN+rVV10 relaxation of the unit cell, with starts or steps proposed by the learned potential PET-MAD, and its Berry phases (4 atoms): 26 s on 8 vCPUs (AMD EPYC).", "r²SCAN+rVV10 relaxations and elastic bands of a clean wall in the DFT code, with starts or steps proposed by the learned potential PET-MAD (36 atoms): 259 s on 8 vCPUs (AMD EPYC).", "r²SCAN+rVV10 single points, with a search for lower electronic states, 2 runs (36 to 216 atoms): 39 to 1,935 s each on 8 vCPUs (AMD EPYC).", "r²SCAN+rVV10 relaxations of the alloy's two single domains, in the DFT code, with starts or steps proposed by the learned potential PET-MAD (216 atoms): 302 s on 8 vCPUs (AMD EPYC).", "r²SCAN+rVV10 relaxations of the alloy with the wall at one place, in the DFT code, with starts or steps proposed by the learned potential PET-MAD, 5 runs (216 atoms): 166 to 250 s each on 8 vCPUs (AMD EPYC).", "r²SCAN+rVV10 elastic bands of one step of the wall, in the DFT code, with starts or steps proposed by the learned potential PET-MAD, 3 runs (216 atoms): 1,296 to 2,006 s each on 8 vCPUs (AMD EPYC).", "r²SCAN+rVV10 elastic band in the DFT code, repeated with more images, with starts or steps proposed by the learned potential PET-MAD (216 atoms): 2,348 s on 8 vCPUs (AMD EPYC).", "r²SCAN relaxation of the unit cell, with starts or steps proposed by the learned potential PET-MAD, and its Berry phases (4 atoms): 22 s on 8 vCPUs (AMD EPYC).", "r²SCAN single points, with a search for lower electronic states (216 atoms): 1,418 s on 8 vCPUs (AMD EPYC).", "PBEsol relaxation of the unit cell, with starts or steps proposed by the learned potential PET-MAD, and its Berry phases (4 atoms): 20 s on 8 vCPUs (AMD EPYC).", "PBEsol single points, with a search for lower electronic states (216 atoms): 389 s on 8 vCPUs (AMD EPYC).", "LDA relaxation of the unit cell, with starts or steps proposed by the learned potential PET-MAD, and its Berry phases (4 atoms): 17 s on 8 vCPUs (AMD EPYC).", "LDA single points, with a search for lower electronic states (216 atoms): 350 s on 8 vCPUs (AMD EPYC).", "HSE06 relaxation of the unit cell, with starts or steps proposed by the learned potential PET-MAD (4 atoms): 19 s on 8 vCPUs (AMD EPYC).", "HSE06 single points, with a search for lower electronic states (216 atoms): 147 s on one H100."]}